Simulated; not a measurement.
{"formula": "ZnAu2(CN)4", "space_group": "C2/c", "property": "large polarons", "method": {"name": "r²SCAN, by Fröhlich's model and Feynman's solution of it, from the band masses, the Born charges and the vibrations at Γ", "program": "dft", "known_error": "In our tests on six simple semiconductors and halides, the electrons' coupling lay within 20% of the value that follows from measurements in five (listed by Devreese, arXiv:cond-mat/0004497) and was half of it in CuCl (whose measured phonon we took from memory), and holes, edges of d or f bands and compounds of Pb, Bi or Po weren't tested."}, "notes": ["Spin–orbit coupling is left out. Where an edge is made of the levels of Au, other than s levels, it can change that carrier's mass severalfold, and the other values change with the mass.", "Masses are in electron masses, at the polar phonons' energy from each band edge, and α is the Fröhlich coupling. The model leaves out short-range forces, which can trap a carrier whatever its α.", "Here k is in the reciprocal vectors of the cell that is given.", "The remaining notes are on the crystal's structure and ground state.", "A real form can lie above another if it is made at high pressure or temperature. DFT can also misrank two forms, as r²SCAN puts rutile above anatase, and hcp Co above bcc.", "The gap in r²SCAN is typically 20 to 30% too narrow, by our tests.", "With spin–orbit coupling a gap in r²SCAN is usually too narrow, so it needn't be nearer the real one than the gap without."], "caution": "Some of these results are doubtful; see the notes after them.", "values": {"electron_frohlich_coupling": 1.89, "electron_polaron_binding_meV": 61, "electron_polaron_mass_m_e": 2.0, "hole_frohlich_coupling": null, "hole_polaron_binding_meV": null, "hole_polaron_mass_m_e": null, "mean_longitudinal_polar_phonon_meV": 30}, "structure": {"cell": {"a": 9.993, "b": 10.683, "c": 15.686, "beta": 98.73}, "sites": [["Zn", "8f", 0.228, 0.4676, 0.2432], ["Au", "4a", 0, 0, 0], ["Au", "4c", 0.25, 0.25, 0], ["Au", "8f", 0.079, 0.3025, 0.5095], ["C", "8f", 0.0081, 0.3781, 0.0995], ["C", "8f", 0.0881, 0.0051, 0.3956], ["C", "8f", 0.1613, 0.2257, 0.6192], ["C", "8f", 0.2247, 0.3428, 0.8898], ["N", "8f", 0.0685, 0.4202, 0.1618], ["N", "8f", 0.1428, 0.0042, 0.3357], ["N", "8f", 0.2069, 0.1722, 0.681], ["N", "8f", 0.2131, 0.4003, 0.8266]], "relaxed_in": "r²SCAN", "starting_structure": "a measured one from the Crystallography Open Database"}, "ground_state": {"method": "r²SCAN", "program": "dft", "energy_above_hull_meV_per_atom": 281, "magnetic_order": "none"}, "notes_on_the_results": {"notes": ["ε∞ is 3.25 and ε₀ is 4.11, and 1/ε∞ − 1/ε₀, as a mean over directions, is 0.0644. The longitudinal polar modes that screen most lie between 21 and 55 meV.", "Electrons, at the zone-boundary point k = (0.5, 0.5, 0): the conductivity mass is 1.1, and α uses ⟨√m⟩² = 1.8. Summed over the polar modes, α is 1.89, and with a mean phonon of 31 meV the length √(ħ/2mω) is 8.3 Å. The polaron is bound by 60.7 meV, and its mass is 2.0. With the band's anisotropy, the coupling adds to the polaron's mass, to first order, as α = 3.00 would in a round band. By direction and band, the masses run from about 0.40 to 48 or more, so one mass stands for them only roughly.", "Holes, at the zone-boundary point k = (0.5, 0.5, −0.5): by our interpolation, one of their bands is flat, or curves the other way, in some direction, so no mass is given, and the model isn't applied.", "Each band within 0.12 eV of an edge is calculated out to 0.4 Å⁻¹ from it, and interpolated smoothly between the calculated directions. The conductivity mass is from the carriers' mean squared speed in those bands, by Boltzmann's weights. Their kT is set to two fifths of the phonons' energy, so that a parabolic band's current would be carried at that energy.", "For the coupling and the range of masses, a band is taken as a parabola in each direction, which understates α and the polaron's mass where it flattens further out. Where it doesn't reach the phonons' energy, the parabola is fitted where it comes nearest to that, and is rough. In the coupling, a split-off band counts by its Boltzmann factor at 300 K, or is left out if it's over 0.04 eV away and flat in some direction. A polaron's mass is the conductivity mass times the factor that Feynman's whole solution gives for the ellipsoid that best fits its band.", "The lowest vibration at Γ, at 16 cm⁻¹, is too near zero to tell whether the crystal would distort.", "The remaining notes are on the crystal's structure and ground state.", "Another structure of this formula, one from the Materials Project in space group P6_422, lies 8 meV per atom below the crystal.", "The ground state's band edges weren't searched for again with spin–orbit coupling, so its gap with that may be too wide."]}, "run_times": {"this_property": ["r²SCAN DFPT Γ-point phonons, permittivity and Born charges with their ground state (44 atoms, 16 k-points, further k-points of its own for the field's response): 2.6 min on 16 vCPUs (AMD EPYC).", "r²SCAN single point with band energies, 2 runs (44 atoms, 16 k-points, bands at 189 k-points): 2.0 to 3.0 min each on 16 vCPUs (Intel Xeon).", "r²SCAN single point with band energies (44 atoms, 16 k-points, bands at 190 k-points): 1.8 min on 16 vCPUs (Intel Xeon).", "Together these used 2.5 vCPU-hours."]}}